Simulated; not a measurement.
{"material": "Ir on AlAs(001)", "family": "semiconductors under one contact", "design": {"semiconductor": "AlAs", "face": "(001)", "contact": "Ir"}, "name": "Ir on AlAs(001)", "semiconductor": "AlAs", "semiconductor_face": "(001)", "contact": "Ir", "contact_structure": "fcc", "contact_space_group": "Fm-3m", "spin": "none, so any magnetic order is left out", "terminating_element": null, "segregated_element": null, "method": "Periodic cells of alternating semiconductor and contact, each with two interfaces and its own orientation of the contact, which takes the strain. The learned potential PET-MAD chose each cell's endings and arrangement. Our DFT code then relaxed all but the semiconductor's middle in r²SCAN (PAW, 480 eV). A barrier joins r²SCAN's Fermi level to the bulk's HSE06 band edges through the electrostatic potential in that middle, with spin–orbit coupling in the valence edge. It and the interface energy are means of the cell's two interfaces. The interface energy is against the bulk semiconductor and the strained contact, whose strain energy is the learned potential's, at the chemical potentials given, which are in the middle of any range that is left free, and against the pure element for any added atoms. That with no reservoir has each cell at the potentials that favour it least, of those that the two crystals allow. A relaxation has settled once its forces are under 0.12 eV/Å and the next step promises under 0.03 eV, or once they are under 0.35 eV/Å and two steps have gained under 0.03 eV.", "check_against_measurements": {"summary": "The calculated electron barriers were compared with 84 published values, for cleanly laid metals and a few silicides on 16 semiconductors, and their difference between two semiconductors under one contact was 0.42 eV off (root mean square), or 0.38 eV without two partly finished cases. Diamond, SiC, GaN and ZnO were then set aside, as their barriers had been 0.6 to 1.2 eV off in separate checks of changing the contact, and on the other eleven it was 0.30 eV off, against 0.58 eV for predicting none, with barriers that were 0.16 eV too low on average, and nearly 0.4 eV on ZnS, ZnTe and CdTe. The difference between two contacts on one III–V crystal was worse than predicting none, and so was that between two nitrides or other such compounds on Si or Ge. On Ge, counting a later comparison, six of the seven contacts that were calculated under 0.35 eV measure 0.49 to 0.60. The ordered alloys, InAs, GaSb, AlSb, AlP, BP, BAs, BeTe, CdSe, the polar faces of CdS, compound contacts on any of these but Si and Ge, hole barriers, interface energies and the effect of changing the face are unchecked.", "properties": {"electron barrier": {"bar": "missed, with an error in a change of 0.42 eV, against a bar of 0.40 and 1.50 for predicting no change, once two partly finished cases are counted", "least_change_taken_as_resolved": "0.45 eV"}}, "failed": {"a barrier's change between two contacts on one III–V crystal": "an error in a change of 0.22 eV, against a bar of 0.40 and 0.17 for predicting no change", "a barrier's change between two nitrides or other such compounds on Si or Ge": "an error in a change of 0.36 eV, against a bar of 0.40 and 0.26 for predicting no change"}}, "notes": ["arsenic's chemical potential is against its layers as r²SCAN relaxed them, which lie much further apart than in grey arsenic", "every interface is clean and at 0 K; the search lets the outer 3 to 4 Å of each crystal mix, which for a reactive metal can take up most or all of the contact, as that may be only 11 Å thick", "the search is short and can miss the lowest arrangement, and the barriers have no image lowering or band bending", "the k-mesh is shifted to leave out the zone's centre, so states at a band's very edge aren't sampled; a negative barrier means that the Fermi level lies in the band, and its size is rough", "VASP supplied the band edges' small steps from the k-mesh to the true extrema, and the spin–orbit shift"], "caution": "Some of these results are doubtful; see the notes after them.", "electron_barrier_eV": 0.94, "hole_barrier_eV": 1.05, "hse06_band_gap_eV": 1.99, "interface_energy_J_per_m2": 0.7, "interface_energy_with_no_reservoir_J_per_m2": 1.08, "values_are": "means over the cells", "cells_without_a_result": 0, "barrier_standard_error_eV": 0.12, "barrier_standard_error_is": "from these cells' scatter", "chemical_potentials_against_the_elements_eV": {"Al": -0.63, "As": -0.63, "Ir": 0.0}, "cells": [{"contact_face": "(100)", "contact_strains_percent": [-1.6, -1.6], "area_angstrom2": 64.4, "formula": "Al37As34Ir60", "electron_barrier_eV": 1.21, "hole_barrier_eV": 0.79, "interface_energy_J_per_m2": 0.6, "rough_electron_barriers_at_the_semiconductors_upper_and_lower_faces_from_the_field_in_its_middle_eV": [1.08, 1.34], "k_mesh": [4, 4, 1], "largest_force_eV_per_angstrom": 0.014, "relaxation_settled": true, "thickest_mixed_layer_angstrom": 2.3, "contact_atoms": 60, "contact_atoms_over_3.6_angstrom_from_the_semiconductors": 29, "structure_from_the_learned_potential": {"lattice_angstrom": [[8.028, 0.0, 0.0], [0.0, 8.028, 0.0], [2.618, -3.392, 37.129]], "species": ["Ir", "Ir", "Ir", "Ir", "Ir", "Ir", "Ir", "Ir", "Ir", "Ir", "Ir", "Ir", "Ir", "As", "Al", "Ir", "Ir", "Ir", "As", "As", "Al", "Al", "Al", "Al", "As", "As", "As", "As", "Al", "Al", "Al", "Al", "As", "As", "As", "As", "Al", "Al", "Al", "Al", "As", "As", "As", "As", "Al", "Al", "Al", "Al", "As", "As", "As", "As", "Al", "Al", "Al", "Al", "As", "As", "As", "As", "Al", "Al", "Al", "Al", "As", "As", "As", "As", "Al", "Al", "Al", "Al", "As", "As", "As", "As", "Al", "Al", "Al", "As", "As", "Ir", "Ir", "As", "Al", "Ir", "Ir", "Ir", "Ir", "Al", "Al", "Ir", "Al", "Ir", "Al", "Ir", "Ir", "Ir", "Ir", "Ir", "Ir", "Ir", "Ir", "Ir", "Ir", "Ir", "Ir", "Ir", "Ir", "Ir", "Ir", "Ir", "Ir", "Ir", "Ir", "Ir", "Ir", "Ir", "Ir", "Ir", "Ir", "Ir", "Ir", "Ir", "Ir", "Ir", "Ir", "Ir", "Ir", "Ir", "Ir"], "cartesian_positions_angstrom": [[1.391, 1.261, -14.456], [6.824, 1.29, -14.436], [1.392, 6.622, -14.424], [1.436, 3.947, -14.429], [6.82, 6.604, -14.392], [4.1, 6.652, -14.362], [6.756, 3.947, -14.342], [4.092, 1.219, -14.309], [4.064, 3.955, -14.268], [5.426, 2.535, -12.434], [5.922, 7.99, -12.418], [2.633, 2.422, -12.381], [5.409, 5.364, -12.367], [0.24, 3.982, -12.329], [1.876, 8.01, -12.314], [2.662, 5.565, -12.29], [7.995, 1.664, -11.87], [7.982, 6.283, -11.822], [4.164, 7.089, -11.005], [3.981, 3.829, -10.93], [6.371, 1.922, -10.07], [1.623, 1.972, -10.045], [1.564, 5.998, -9.971], [6.422, 5.992, -9.959], [6.097, 3.959, -8.537], [2.0, 8.028, -8.543], [1.898, 3.985, -8.526], [6.061, 8.028, -8.512], [4.008, 4.006, -7.189], [4.023, -0.003, -7.13], [0.019, 0.019, -7.084], [8.01, 4.01, -7.021], [4.012, 6.003, -5.71], [4.011, 2.015, -5.706], [8.028, 6.04, -5.656], [8.03, 1.998, -5.639], [6.021, 2.007, -4.257], [6.021, 6.021, -4.257], [2.007, 2.007, -4.257], [2.007, 6.021, -4.257], [6.021, 4.014, -2.838], [6.021, 0.0, -2.838], [2.007, 4.014, -2.838], [2.007, 0.0, -2.838], [0.0, 0.0, -1.419], [0.0, 4.014, -1.419], [4.014, 0.0, -1.419], [4.014, 4.014, -1.419], [0.0, 2.007, 0.0], [0.0, 6.021, 0.0], [4.014, 2.007, 0.0], [4.014, 6.021, 0.0], [2.007, 6.021, 1.419], [2.007, 2.007, 1.419], [6.021, 6.021, 1.419], [6.021, 2.007, 1.419], [2.007, 0.0, 2.838], [2.007, 4.014, 2.838], [6.021, 0.0, 2.838], [6.021, 4.014, 2.838], [4.014, 4.014, 4.257], [4.014, 0.0, 4.257], [8.028, 4.014, 4.257], [8.028, 0.0, 4.257], [3.995, 6.024, 5.747], [4.01, 2.006, 5.669], [8.015, 6.022, 5.655], [8.036, 2.0, 5.667], [6.017, 2.017, 7.076], [2.015, 1.988, 7.096], [1.919, 6.029, 7.154], [6.063, 6.056, 7.148], [6.107, 4.021, 8.463], [6.269, 0.044, 8.49], [1.891, 3.964, 8.535], [2.079, 0.02, 8.567], [4.004, 4.356, 9.647], [4.19, 7.498, 9.758], [0.707, 0.416, 10.599], [0.514, 3.05, 10.675], [4.098, 1.936, 10.91], [6.257, 0.476, 10.975], [6.114, 3.535, 10.97], [1.5, 5.897, 11.208], [6.621, 6.019, 11.271], [3.941, 5.801, 11.608], [2.003, 1.823, 12.459], [0.186, 4.422, 12.754], [0.21, 7.409, 12.854], [7.589, 1.868, 13.006], [2.822, 7.542, 13.029], [5.127, 1.89, 13.069], [2.708, 4.187, 13.086], [5.465, 7.314, 13.165], [5.509, 4.481, 13.226], [3.928, 5.836, 14.711], [1.311, 5.893, 14.906], [6.714, 5.909, 14.972], [6.736, 3.224, 15.015], [1.354, 3.187, 15.0], [1.389, 0.57, 15.005], [6.752, 0.556, 15.055], [4.05, 0.544, 15.059], [4.032, 3.203, 15.073], [5.361, 7.214, 16.909], [5.362, 4.582, 16.898], [5.42, 1.883, 16.958], [2.678, 7.213, 16.883], [2.671, 4.587, 16.878], [2.7, 1.878, 16.923], [8.064, 7.245, 16.915], [8.052, 4.568, 16.88], [8.072, 1.883, 16.982], [4.018, 5.897, 18.817], [4.039, 3.23, 18.856], [4.061, 0.543, 18.862], [1.343, 5.901, 18.885], [1.373, 3.232, 18.889], [1.365, 0.541, 18.89], [6.71, 5.893, 18.866], [6.722, 3.239, 18.869], [6.717, 0.535, 18.886], [2.7, 4.55, 20.8], [2.688, 1.864, 20.826], [2.702, 7.247, 20.794], [8.047, 4.568, 20.847], [8.041, 1.89, 20.821], [8.032, 7.236, 20.856], [5.388, 4.564, 20.85], [5.391, 1.891, 20.828], [5.402, 7.23, 20.832]]}, "structure_relaxed_in_r2scan": {"lattice_angstrom": [[8.028, 0.0, 0.0], [0.0, 8.028, 0.0], [2.594, -3.429, 37.187]], "species": ["Ir", "Ir", "Ir", "Ir", "Ir", "Ir", "Ir", "Ir", "Ir", "Ir", "Ir", "Ir", "Ir", "As", "Al", "Ir", "Ir", "Ir", "As", "As", "Al", "Al", "Al", "Al", "As", "As", "As", "As", "Al", "Al", "Al", "Al", "As", "As", "As", "As", "Al", "Al", "Al", "Al", "As", "As", "As", "As", "Al", "Al", "Al", "Al", "As", "As", "As", "As", "Al", "Al", "Al", "Al", "As", "As", "As", "As", "Al", "Al", "Al", "Al", "As", "As", "As", "As", "Al", "Al", "Al", "Al", "As", "As", "As", "As", "Al", "Al", "Al", "As", "As", "Ir", "Ir", "As", "Al", "Ir", "Ir", "Ir", "Ir", "Al", "Al", "Ir", "Al", "Ir", "Al", "Ir", "Ir", "Ir", "Ir", "Ir", "Ir", "Ir", "Ir", "Ir", "Ir", "Ir", "Ir", "Ir", "Ir", "Ir", "Ir", "Ir", "Ir", "Ir", "Ir", "Ir", "Ir", "Ir", "Ir", "Ir", "Ir", "Ir", "Ir", "Ir", "Ir", "Ir", "Ir", "Ir", "Ir", "Ir", "Ir"], "cartesian_positions_angstrom": [[1.398, 1.284, -14.496], [6.832, 1.317, -14.461], [1.412, 6.67, -14.464], [1.432, 3.98, -14.456], [6.834, 6.644, -14.434], [4.11, 6.679, -14.408], [6.786, 3.974, -14.415], [4.093, 1.255, -14.373], [4.074, 3.978, -14.323], [5.421, 2.563, -12.495], [5.82, 8.004, -12.511], [2.649, 2.446, -12.435], [5.402, 5.368, -12.438], [0.183, 4.007, -12.371], [1.842, 8.039, -12.343], [2.67, 5.567, -12.328], [7.975, 1.687, -11.879], [7.965, 6.312, -11.839], [4.164, 7.08, -11.024], [3.987, 3.814, -10.92], [6.356, 1.901, -10.092], [1.609, 1.986, -10.075], [1.55, 6.006, -9.991], [6.431, 6.028, -9.953], [6.09, 3.957, -8.567], [1.994, 8.035, -8.572], [1.904, 3.988, -8.547], [6.06, 8.036, -8.503], [4.01, 4.007, -7.188], [4.01, -0.004, -7.127], [0.026, 0.025, -7.08], [8.007, 4.005, -7.04], [4.012, 6.002, -5.712], [4.01, 2.016, -5.708], [8.029, 6.037, -5.664], [8.031, 2.004, -5.639], [6.021, 2.007, -4.257], [6.021, 6.021, -4.257], [2.007, 2.007, -4.257], [2.007, 6.021, -4.257], [6.021, 4.014, -2.838], [6.021, 0.0, -2.838], [2.007, 4.014, -2.838], [2.007, 0.0, -2.838], [0.0, 0.0, -1.419], [0.0, 4.014, -1.419], [4.014, 0.0, -1.419], [4.014, 4.014, -1.419], [0.0, 2.007, 0.0], [0.0, 6.021, 0.0], [4.014, 2.007, 0.0], [4.014, 6.021, 0.0], [2.007, 6.021, 1.419], [2.007, 2.007, 1.419], [6.021, 6.021, 1.419], [6.021, 2.007, 1.419], [2.007, 0.0, 2.838], [2.007, 4.014, 2.838], [6.021, 0.0, 2.838], [6.021, 4.014, 2.838], [4.014, 4.014, 4.257], [4.014, 0.0, 4.257], [8.028, 4.014, 4.257], [8.028, 0.0, 4.257], [4.005, 6.025, 5.741], [4.021, 2.011, 5.675], [8.023, 6.022, 5.657], [8.036, 1.997, 5.674], [6.025, 2.001, 7.097], [2.018, 1.988, 7.099], [1.931, 6.04, 7.153], [6.073, 6.045, 7.14], [6.068, 4.019, 8.471], [6.24, 0.016, 8.507], [1.808, 3.97, 8.538], [2.102, 0.024, 8.577], [3.935, 4.279, 9.638], [4.205, 7.54, 9.819], [0.791, 0.413, 10.639], [0.45, 3.023, 10.76], [4.018, 1.91, 10.951], [6.372, 0.557, 10.967], [6.053, 3.544, 10.973], [1.483, 5.892, 11.161], [6.528, 6.05, 11.211], [3.913, 5.743, 11.584], [2.047, 1.733, 12.514], [0.102, 4.556, 12.749], [0.204, 7.384, 12.872], [7.663, 1.894, 13.067], [2.798, 7.432, 13.076], [5.21, 1.87, 13.052], [2.643, 4.204, 13.09], [5.456, 7.322, 13.109], [5.47, 4.493, 13.218], [3.953, 5.849, 14.792], [1.324, 5.885, 14.893], [6.707, 5.897, 14.959], [6.724, 3.235, 15.017], [1.346, 3.181, 14.983], [1.37, 0.564, 15.013], [6.729, 0.55, 15.014], [4.033, 0.564, 15.015], [4.01, 3.214, 15.024], [5.357, 7.226, 16.909], [5.359, 4.576, 16.901], [5.397, 1.887, 16.953], [2.68, 7.211, 16.883], [2.67, 4.573, 16.884], [2.693, 1.873, 16.91], [8.044, 7.236, 16.926], [8.037, 4.572, 16.882], [8.05, 1.877, 16.962], [4.006, 5.9, 18.839], [4.029, 3.23, 18.852], [4.034, 0.546, 18.853], [1.331, 5.895, 18.89], [1.356, 3.228, 18.874], [1.356, 0.542, 18.876], [6.691, 5.889, 18.864], [6.711, 3.231, 18.873], [6.705, 0.536, 18.875], [2.69, 4.541, 20.807], [2.681, 1.865, 20.832], [2.686, 7.247, 20.813], [8.03, 4.565, 20.843], [8.031, 1.88, 20.828], [8.022, 7.243, 20.85], [5.382, 4.563, 20.841], [5.383, 1.883, 20.828], [5.383, 7.242, 20.828]]}}, {"contact_face": "(110)", "contact_strains_percent": [4.4, -1.6], "area_angstrom2": 64.4, "formula": "Al37As32Ir60", "electron_barrier_eV": 0.7, "hole_barrier_eV": 1.29, "interface_energy_J_per_m2": 0.53, "rough_electron_barriers_at_the_semiconductors_upper_and_lower_faces_from_the_field_in_its_middle_eV": [1.11, 0.3], "k_mesh": [4, 4, 1], "largest_force_eV_per_angstrom": 0.095, "relaxation_settled": true, "thickest_mixed_layer_angstrom": 1.8, "contact_atoms": 60, "contact_atoms_over_3.6_angstrom_from_the_semiconductors": 31, "structure_from_the_learned_potential": {"lattice_angstrom": [[8.028, 0.0, 0.0], [0.0, 8.028, 0.0], [-0.582, 2.902, 37.219]], "species": ["Ir", "Ir", "Ir", "Ir", "Ir", "Ir", "Ir", "Ir", "Ir", "Ir", "Ir", "Ir", "Al", "Ir", "Ir", "Ir", "Ir", "Ir", "Al", "Al", "Al", "Al", "Ir", "As", "As", "As", "As", "Al", "Al", "Al", "Al", "As", "As", "As", "As", "Al", "Al", "Al", "Al", "As", "As", "As", "As", "Al", "Al", "Al", "Al", "As", "As", "As", "As", "Al", "Al", "Al", "Al", "As", "As", "As", "As", "Al", "Al", "Al", "Al", "As", "As", "As", "As", "Al", "Al", "Al", "Al", "As", "As", "As", "As", "Al", "Al", "Al", "Al", "As", "As", "As", "As", "Ir", "Ir", "Al", "Al", "Al", "Al", "Ir", "Ir", "Ir", "Ir", "Ir", "Ir", "Ir", "Ir", "Ir", "Ir", "Ir", "Ir", "Ir", "Ir", "Ir", "Ir", "Ir", "Ir", "Ir", "Ir", "Ir", "Ir", "Ir", "Ir", "Ir", "Ir", "Ir", "Ir", "Ir", "Ir", "Ir", "Ir", "Ir", "Ir", "Ir", "Ir", "Ir", "Ir", "Ir", "Ir"], "cartesian_positions_angstrom": [[6.597, 1.384, -13.865], [2.568, 6.704, -13.813], [2.58, 1.39, -13.794], [2.593, 4.061, -13.773], [6.589, 6.722, -13.757], [6.589, 4.046, -13.732], [0.606, 0.052, -12.508], [0.616, 2.736, -12.523], [4.578, 0.039, -12.498], [0.544, 5.4, -12.476], [4.572, 5.403, -12.466], [4.572, 2.707, -12.45], [6.684, 1.373, -11.376], [2.595, 1.392, -11.089], [2.527, 6.739, -11.096], [6.539, 6.818, -11.089], [6.734, 3.924, -10.922], [2.77, 4.075, -10.848], [4.604, 5.689, -10.006], [0.527, 5.574, -9.973], [4.6, 2.512, -9.965], [0.663, 2.61, -9.922], [0.47, 0.109, -9.648], [2.785, 0.038, -9.08], [6.025, 0.214, -9.055], [5.903, 4.131, -8.477], [1.909, 4.147, -8.411], [0.053, 0.059, -7.284], [4.348, 7.936, -7.142], [3.925, 3.944, -7.028], [7.91, 4.06, -6.998], [4.028, 5.992, -5.681], [4.022, 1.905, -5.7], [8.017, 6.13, -5.704], [8.013, 1.984, -5.702], [6.021, 2.007, -4.257], [6.021, 6.021, -4.257], [2.007, 2.007, -4.257], [2.007, 6.021, -4.257], [6.021, 4.014, -2.838], [6.021, 0.0, -2.838], [2.007, 4.014, -2.838], [2.007, 0.0, -2.838], [0.0, 0.0, -1.419], [0.0, 4.014, -1.419], [4.014, 0.0, -1.419], [4.014, 4.014, -1.419], [0.0, 2.007, 0.0], [0.0, 6.021, 0.0], [4.014, 2.007, 0.0], [4.014, 6.021, 0.0], [2.007, 6.021, 1.419], [2.007, 2.007, 1.419], [6.021, 6.021, 1.419], [6.021, 2.007, 1.419], [2.007, 0.0, 2.838], [2.007, 4.014, 2.838], [6.021, 0.0, 2.838], [6.021, 4.014, 2.838], [4.014, 4.014, 4.257], [4.014, 0.0, 4.257], [8.028, 4.014, 4.257], [8.028, 0.0, 4.257], [4.015, 6.023, 5.668], [4.014, 2.004, 5.689], [8.028, 6.023, 5.668], [8.028, 2.004, 5.688], [6.022, 6.036, 7.085], [2.008, 6.035, 7.085], [6.022, 1.99, 7.117], [2.007, 1.989, 7.117], [6.025, 4.033, 8.508], [2.012, 4.033, 8.508], [6.017, 8.002, 8.546], [2.004, 8.002, 8.546], [4.019, 4.068, 9.922], [0.005, 4.068, 9.92], [4.009, 0.014, 9.985], [8.024, 0.014, 9.983], [4.018, 2.066, 11.304], [0.003, 2.066, 11.302], [4.02, 6.014, 11.456], [0.005, 6.014, 11.454], [2.009, 1.636, 12.741], [6.022, 1.639, 12.744], [2.009, 7.122, 12.753], [6.024, 7.124, 12.754], [4.014, 3.088, 13.919], [0.004, 3.09, 13.914], [4.012, 5.701, 13.977], [-0.0, 5.701, 13.973], [4.017, 0.398, 14.095], [0.002, 0.4, 14.094], [6.021, 4.274, 15.264], [2.007, 4.276, 15.268], [6.02, 6.931, 15.318], [2.005, 6.934, 15.317], [2.007, 1.603, 15.373], [6.02, 1.603, 15.377], [4.013, 5.59, 16.64], [0.0, 5.591, 16.632], [4.012, 2.942, 16.637], [-0.0, 2.942, 16.632], [-0.001, 0.256, 16.68], [4.014, 0.257, 16.681], [2.006, 4.28, 17.998], [6.018, 4.281, 17.994], [2.007, 6.954, 18.02], [6.021, 6.955, 18.019], [2.006, 1.622, 18.033], [6.017, 1.622, 18.036], [-0.0, 5.619, 19.372], [4.004, 5.618, 19.38], [-0.009, 0.264, 19.366], [4.018, 0.264, 19.368], [0.004, 2.937, 19.36], [4.008, 2.936, 19.386], [6.016, 6.959, 20.724], [2.006, 6.953, 20.709], [6.028, 1.593, 20.738], [2.008, 1.601, 20.715], [6.022, 4.278, 20.64], [2.003, 4.279, 20.693], [3.999, 0.262, 22.057], [0.01, 0.263, 22.05], [4.035, 2.943, 22.048], [0.009, 2.944, 22.038], [4.007, 5.613, 22.05], [-0.019, 5.614, 22.027]]}, "structure_relaxed_in_r2scan": {"lattice_angstrom": [[8.028, 0.0, 0.0], [0.0, 8.028, 0.0], [-0.589, 2.918, 37.198]], "species": ["Ir", "Ir", "Ir", "Ir", "Ir", "Ir", "Ir", "Ir", "Ir", "Ir", "Ir", "Ir", "Al", "Ir", "Ir", "Ir", "Ir", "Ir", "Al", "Al", "Al", "Al", "Ir", "As", "As", "As", "As", "Al", "Al", "Al", "Al", "As", "As", "As", "As", "Al", "Al", "Al", "Al", "As", "As", "As", "As", "Al", "Al", "Al", "Al", "As", "As", "As", "As", "Al", "Al", "Al", "Al", "As", "As", "As", "As", "Al", "Al", "Al", "Al", "As", "As", "As", "As", "Al", "Al", "Al", "Al", "As", "As", "As", "As", "Al", "Al", "Al", "Al", "As", "As", "As", "As", "Ir", "Ir", "Al", "Al", "Al", "Al", "Ir", "Ir", "Ir", "Ir", "Ir", "Ir", "Ir", "Ir", "Ir", "Ir", "Ir", "Ir", "Ir", "Ir", "Ir", "Ir", "Ir", "Ir", "Ir", "Ir", "Ir", "Ir", "Ir", "Ir", "Ir", "Ir", "Ir", "Ir", "Ir", "Ir", "Ir", "Ir", "Ir", "Ir", "Ir", "Ir", "Ir", "Ir", "Ir", "Ir"], "cartesian_positions_angstrom": [[6.601, 1.382, -13.853], [2.579, 6.706, -13.814], [2.593, 1.372, -13.776], [2.6, 4.061, -13.796], [6.589, 6.723, -13.773], [6.605, 4.042, -13.755], [0.594, 0.036, -12.524], [0.63, 2.73, -12.519], [4.587, 0.014, -12.526], [0.564, 5.386, -12.473], [4.594, 5.4, -12.466], [4.594, 2.696, -12.462], [6.686, 1.363, -11.374], [2.612, 1.388, -11.088], [2.541, 6.745, -11.098], [6.541, 6.815, -11.112], [6.758, 3.919, -10.893], [2.769, 4.073, -10.882], [4.602, 5.671, -10.006], [0.549, 5.562, -9.984], [4.613, 2.49, -9.965], [0.677, 2.586, -9.94], [0.461, 0.069, -9.618], [2.792, 0.04, -9.06], [6.033, 0.228, -9.064], [5.896, 4.114, -8.48], [1.891, 4.117, -8.411], [0.044, 0.032, -7.258], [4.362, 7.984, -7.138], [3.918, 3.983, -7.05], [7.904, 4.038, -7.012], [4.024, 6.02, -5.691], [4.024, 1.947, -5.702], [8.016, 6.101, -5.699], [8.017, 1.971, -5.696], [6.021, 2.007, -4.257], [6.021, 6.021, -4.257], [2.007, 2.007, -4.257], [2.007, 6.021, -4.257], [6.021, 4.014, -2.838], [6.021, 0.0, -2.838], [2.007, 4.014, -2.838], [2.007, 0.0, -2.838], [0.0, 0.0, -1.419], [0.0, 4.014, -1.419], [4.014, 0.0, -1.419], [4.014, 4.014, -1.419], [0.0, 2.007, 0.0], [0.0, 6.021, 0.0], [4.014, 2.007, 0.0], [4.014, 6.021, 0.0], [2.007, 6.021, 1.419], [2.007, 2.007, 1.419], [6.021, 6.021, 1.419], [6.021, 2.007, 1.419], [2.007, 0.0, 2.838], [2.007, 4.014, 2.838], [6.021, 0.0, 2.838], [6.021, 4.014, 2.838], [4.014, 4.014, 4.257], [4.014, 0.0, 4.257], [8.028, 4.014, 4.257], [8.028, 0.0, 4.257], [4.014, 6.023, 5.667], [4.014, 2.003, 5.688], [8.028, 6.023, 5.666], [8.028, 2.003, 5.687], [6.021, 6.029, 7.092], [2.007, 6.03, 7.092], [6.021, 1.991, 7.128], [2.007, 1.99, 7.128], [6.021, 4.03, 8.512], [2.007, 4.031, 8.51], [6.021, 7.999, 8.548], [2.007, 7.999, 8.55], [4.013, 4.046, 9.933], [0.002, 4.046, 9.932], [4.015, -0.017, 10.007], [8.026, -0.015, 10.007], [4.012, 2.046, 11.322], [-0.002, 2.048, 11.324], [4.016, 5.983, 11.467], [0.005, 5.984, 11.465], [2.005, 1.631, 12.7], [6.018, 1.626, 12.697], [2.008, 7.143, 12.75], [6.023, 7.138, 12.748], [4.011, 3.026, 13.945], [-0.0, 3.03, 13.945], [4.011, 5.669, 13.965], [0.001, 5.673, 13.961], [4.014, 0.373, 14.102], [-0.002, 0.378, 14.102], [6.022, 4.297, 15.299], [2.008, 4.287, 15.297], [6.018, 6.959, 15.294], [2.007, 6.951, 15.301], [2.008, 1.619, 15.376], [6.015, 1.631, 15.369], [4.016, 5.62, 16.632], [-0.003, 5.621, 16.63], [4.015, 2.969, 16.642], [-0.0, 2.969, 16.634], [0.004, 0.268, 16.687], [4.011, 0.272, 16.689], [2.005, 4.294, 18.0], [6.026, 4.294, 17.992], [2.008, 6.967, 17.996], [6.019, 6.967, 17.994], [2.007, 1.634, 18.02], [6.021, 1.624, 18.015], [-0.001, 5.623, 19.363], [4.006, 5.624, 19.367], [-0.012, 0.278, 19.358], [4.025, 0.276, 19.361], [0.008, 2.953, 19.345], [4.008, 2.954, 19.358], [6.018, 6.967, 20.708], [2.009, 6.961, 20.691], [6.028, 1.602, 20.713], [2.009, 1.61, 20.699], [6.019, 4.288, 20.647], [2.002, 4.291, 20.689], [3.996, 0.274, 22.048], [0.018, 0.274, 22.046], [4.019, 2.962, 22.013], [0.011, 2.959, 22.017], [4.006, 5.635, 22.032], [-0.01, 5.634, 22.022]]}}, {"contact_face": "(111)", "contact_strains_percent": [2.3, -1.6], "area_angstrom2": 96.7, "formula": "Al58As48Ir90", "electron_barrier_eV": 0.78, "hole_barrier_eV": 1.21, "interface_energy_J_per_m2": 0.94, "k_mesh": [4, 2, 1], "largest_force_eV_per_angstrom": 0.063, "relaxation_settled": true, "thickest_mixed_layer_angstrom": 0.0, "contact_atoms": 90, "contact_atoms_over_3.6_angstrom_from_the_semiconductors": 60, "structure_from_the_learned_potential": {"lattice_angstrom": [[-8.028, 0.0, 0.0], [-4.014, -12.041, 0.0], [-1.367, -4.538, 38.316]], "species": ["Ir", "Ir", "Ir", "Ir", "Ir", "Ir", "Ir", "Ir", "Ir", "Ir", "Ir", "Ir", "Ir", "Ir", "Ir", "Ir", "Ir", "Ir", "Ir", "Ir", "Ir", "Ir", "Ir", "Ir", "Ir", "Ir", "Ir", "Ir", "Ir", "Ir", "Al", "Al", "Al", "Al", "Al", "Al", "Al", "Al", "As", "As", "As", "As", "As", "As", "Al", "Al", "Al", "Al", "Al", "Al", "As", "As", "As", "As", "As", "As", "Al", "Al", "Al", "Al", "Al", "Al", "As", "As", "As", "As", "As", "As", "Al", "Al", "Al", "Al", "Al", "Al", "As", "As", "As", "As", "As", "As", "Al", "Al", "Al", "Al", "Al", "Al", "As", "As", "As", "As", "As", "As", "Al", "Al", "Al", "Al", "Al", "Al", "As", "As", "As", "As", "As", "As", "Al", "Al", "Al", "Al", "Al", "Al", "As", "As", "As", "As", "As", "As", "Al", "Al", "Al", "Al", "Al", "Al", "As", "As", "As", "As", "As", "As", "Al", "Al", "Al", "Al", "Al", "Al", "Al", "Al", "Ir", "Ir", "Ir", "Ir", "Ir", "Ir", "Ir", "Ir", "Ir", "Ir", "Ir", "Ir", "Ir", "Ir", "Ir", "Ir", "Ir", "Ir", "Ir", "Ir", "Ir", "Ir", "Ir", "Ir", "Ir", "Ir", "Ir", "Ir", "Ir", "Ir", "Ir", "Ir", "Ir", "Ir", "Ir", "Ir", "Ir", "Ir", "Ir", "Ir", "Ir", "Ir", "Ir", "Ir", "Ir", "Ir", "Ir", "Ir", "Ir", "Ir", "Ir", "Ir", "Ir", "Ir", "Ir", "Ir", "Ir", "Ir", "Ir", "Ir"], "cartesian_positions_angstrom": [[-4.009, -1.152, -14.481], [-2.672, -3.605, -14.448], [-5.349, -3.607, -14.452], [-9.367, -10.826, -14.431], [-6.678, -10.826, -14.443], [-4.012, -6.023, -14.416], [-8.025, -3.578, -14.431], [-6.697, -1.215, -14.425], [-1.327, -1.22, -14.424], [-8.024, -8.368, -14.374], [-6.708, -6.013, -14.379], [-4.014, -10.809, -14.382], [-9.338, -6.014, -14.366], [-10.706, -8.425, -14.344], [-5.345, -8.428, -14.357], [-5.313, -2.015, -12.275], [-2.709, -2.016, -12.272], [-8.02, -11.676, -12.268], [-4.009, -4.383, -12.266], [-10.688, -11.671, -12.235], [-5.353, -11.672, -12.231], [-6.663, -4.382, -12.237], [-9.381, -4.38, -12.226], [-9.354, -9.29, -12.193], [-6.689, -9.294, -12.203], [-5.326, -6.785, -12.186], [-2.696, -6.779, -12.181], [-8.025, -2.024, -11.987], [-8.024, -6.726, -11.867], [-4.008, -9.332, -11.828], [-8.016, -8.508, -10.248], [-4.007, -7.552, -10.2], [-6.406, -5.923, -10.135], [-9.642, -5.925, -10.132], [-5.644, -10.132, -10.114], [-10.403, -10.128, -10.108], [-1.595, -2.004, -10.086], [-6.429, -1.997, -10.086], [-1.948, -4.005, -8.609], [-6.074, -4.001, -8.611], [-6.071, -0.013, -8.6], [-1.951, -0.015, -8.604], [-10.039, -8.03, -8.463], [-6.028, -8.028, -8.466], [-4.013, -3.996, -7.228], [-8.025, -12.063, -7.22], [-8.025, -3.992, -7.122], [-4.012, -12.063, -7.117], [-8.033, -8.017, -6.95], [-4.019, -8.036, -6.948], [-8.028, -5.974, -5.659], [-8.027, -2.008, -5.677], [-4.014, -5.959, -5.699], [-4.013, -2.009, -5.743], [-8.027, -10.095, -5.699], [-4.014, -10.081, -5.658], [-6.021, -10.034, -4.257], [-6.021, -6.021, -4.257], [-10.034, -10.034, -4.257], [-2.007, -6.021, -4.257], [-2.007, -2.007, -4.257], [-6.021, -2.007, -4.257], [-6.021, -8.028, -2.838], [-6.021, -4.014, -2.838], [-10.034, -8.028, -2.838], [-2.007, -4.014, -2.838], [-2.007, 0.0, -2.838], [-6.021, 0.0, -2.838], [-4.014, -12.041, -1.419], [-4.014, -8.028, -1.419], [-8.028, -12.041, -1.419], [-8.028, -8.028, -1.419], [-8.028, -4.014, -1.419], [-4.014, -4.014, -1.419], [-4.014, -10.034, 0.0], [-4.014, -6.021, 0.0], [-8.028, -10.034, 0.0], [-8.028, -6.021, 0.0], [-8.028, -2.007, 0.0], [-4.014, -2.007, 0.0], [-6.021, -2.007, 1.419], [-10.034, -10.034, 1.419], [-2.007, -2.007, 1.419], [-6.021, -10.034, 1.419], [-6.021, -6.021, 1.419], [-2.007, -6.021, 1.419], [-10.034, -12.041, 2.838], [-10.034, -8.028, 2.838], [-6.021, -12.041, 2.838], [-6.021, -8.028, 2.838], [-6.021, -4.014, 2.838], [-2.007, -4.014, 2.838], [-4.014, -4.014, 4.257], [-8.028, -12.041, 4.257], [-8.028, -4.014, 4.257], [-4.014, -12.041, 4.257], [-4.014, -8.028, 4.257], [-8.028, -8.028, 4.257], [-4.015, -2.009, 5.692], [-8.028, -10.032, 5.676], [-8.028, -2.005, 5.683], [-4.013, -10.028, 5.682], [-4.013, -6.03, 5.7], [-8.026, -6.023, 5.678], [-6.024, -10.014, 7.086], [-10.031, -10.015, 7.088], [-2.002, -2.013, 7.098], [-6.028, -2.012, 7.1], [-10.018, -6.042, 7.104], [-6.034, -6.04, 7.106], [-6.033, -12.022, 8.506], [-10.035, -12.021, 8.509], [-1.973, -4.03, 8.522], [-6.053, -4.027, 8.527], [-6.075, -8.04, 8.56], [-9.969, -8.04, 8.56], [-4.008, -7.98, 9.844], [-4.011, -3.958, 9.861], [-0.01, 0.0, 9.889], [-8.034, -11.907, 9.915], [-8.029, -4.08, 9.999], [-8.021, -8.098, 10.109], [-4.012, -1.92, 11.289], [-8.041, -1.992, 11.325], [-3.999, -5.977, 11.357], [-4.018, -9.97, 11.381], [-8.01, -6.048, 11.492], [-8.03, -10.128, 11.573], [-1.779, -1.585, 12.966], [-6.288, -1.578, 12.969], [-10.143, -10.55, 12.984], [-5.919, -10.544, 12.993], [-10.012, -5.991, 12.994], [-6.005, -5.95, 13.003], [-4.038, -8.027, 13.11], [-4.046, -3.283, 13.236], [-1.4, -0.058, 14.857], [-6.682, -0.055, 14.856], [-5.432, -7.308, 14.99], [-2.649, -7.306, 14.989], [-4.041, -9.725, 14.991], [-4.045, -4.929, 14.991], [-8.055, -2.478, 15.041], [-9.368, -4.85, 15.077], [-5.415, -2.476, 15.09], [-2.67, -2.48, 15.084], [-6.747, -4.849, 15.083], [-4.043, -0.04, 15.109], [-6.752, -9.667, 15.133], [-8.055, -7.301, 15.139], [-9.361, -9.669, 15.134], [-8.054, -0.827, 17.192], [-2.706, -5.697, 17.245], [-5.394, -0.871, 17.25], [-2.689, -0.875, 17.242], [-5.381, -5.696, 17.251], [-4.041, -8.105, 17.258], [-5.378, -10.512, 17.268], [-10.731, -10.512, 17.274], [-8.057, -5.664, 17.284], [-4.043, -3.301, 17.277], [-8.058, -10.527, 17.312], [-6.703, -8.09, 17.312], [-9.403, -8.084, 17.311], [-6.718, -3.257, 17.32], [-1.362, -3.256, 17.31], [-4.041, -11.337, 19.449], [-6.709, -11.338, 19.483], [-1.364, -1.672, 19.464], [-9.401, -11.336, 19.514], [-4.04, -1.698, 19.445], [-2.697, -4.093, 19.463], [-6.719, -1.67, 19.468], [-5.385, -4.093, 19.488], [-4.04, -6.509, 19.436], [-8.057, -4.095, 19.486], [-6.718, -6.504, 19.472], [-5.379, -8.922, 19.481], [-9.394, -6.489, 19.477], [-8.056, -8.938, 19.482], [-10.73, -8.907, 19.467], [-1.363, -0.103, 21.726], [-4.034, -0.09, 21.727], [-2.697, -2.502, 21.704], [-6.726, -0.091, 21.74], [-5.381, -2.484, 21.708], [-4.03, -4.921, 21.674], [-8.062, -2.5, 21.737], [-6.726, -4.909, 21.683], [-5.376, -7.319, 21.694], [-9.395, -4.922, 21.705], [-8.054, -7.323, 21.7], [-6.714, -9.735, 21.695], [-2.707, -7.338, 21.695], [-9.396, -9.732, 21.698], [-4.039, -9.747, 21.711]]}, "structure_relaxed_in_r2scan": {"lattice_angstrom": [[-8.028, 0.0, 0.0], [-4.014, -12.041, 0.0], [-1.383, -4.546, 38.356]], "species": ["Ir", "Ir", "Ir", "Ir", "Ir", "Ir", "Ir", "Ir", "Ir", "Ir", "Ir", "Ir", "Ir", "Ir", "Ir", "Ir", "Ir", "Ir", "Ir", "Ir", "Ir", "Ir", "Ir", "Ir", "Ir", "Ir", "Ir", "Ir", "Ir", "Ir", "Al", "Al", "Al", "Al", "Al", "Al", "Al", "Al", "As", "As", "As", "As", "As", "As", "Al", "Al", "Al", "Al", "Al", "Al", "As", "As", "As", "As", "As", "As", "Al", "Al", "Al", "Al", "Al", "Al", "As", "As", "As", "As", "As", "As", "Al", "Al", "Al", "Al", "Al", "Al", "As", "As", "As", "As", "As", "As", "Al", "Al", "Al", "Al", "Al", "Al", "As", "As", "As", "As", "As", "As", "Al", "Al", "Al", "Al", "Al", "Al", "As", "As", "As", "As", "As", "As", "Al", "Al", "Al", "Al", "Al", "Al", "As", "As", "As", "As", "As", "As", "Al", "Al", "Al", "Al", "Al", "Al", "As", "As", "As", "As", "As", "As", "Al", "Al", "Al", "Al", "Al", "Al", "Al", "Al", "Ir", "Ir", "Ir", "Ir", "Ir", "Ir", "Ir", "Ir", "Ir", "Ir", "Ir", "Ir", "Ir", "Ir", "Ir", "Ir", "Ir", "Ir", "Ir", "Ir", "Ir", "Ir", "Ir", "Ir", "Ir", "Ir", "Ir", "Ir", "Ir", "Ir", "Ir", "Ir", "Ir", "Ir", "Ir", "Ir", "Ir", "Ir", "Ir", "Ir", "Ir", "Ir", "Ir", "Ir", "Ir", "Ir", "Ir", "Ir", "Ir", "Ir", "Ir", "Ir", "Ir", "Ir", "Ir", "Ir", "Ir", "Ir", "Ir", "Ir"], "cartesian_positions_angstrom": [[-4.011, -1.161, -14.486], [-2.662, -3.607, -14.462], [-5.349, -3.61, -14.463], [-9.364, -10.829, -14.44], [-6.678, -10.821, -14.455], [-4.01, -6.011, -14.447], [-8.018, -3.577, -14.446], [-6.692, -1.204, -14.436], [-1.328, -1.213, -14.445], [-8.018, -8.369, -14.402], [-6.695, -6.004, -14.408], [-4.011, -10.815, -14.412], [-9.346, -6.007, -14.406], [-10.692, -8.42, -14.382], [-5.343, -8.425, -14.391], [-5.316, -2.02, -12.268], [-2.708, -2.015, -12.262], [-8.02, -11.69, -12.291], [-4.008, -4.384, -12.29], [-10.692, -11.679, -12.244], [-5.36, -11.682, -12.24], [-6.668, -4.378, -12.249], [-9.38, -4.377, -12.246], [-9.354, -9.304, -12.209], [-6.693, -9.302, -12.218], [-5.328, -6.783, -12.21], [-2.696, -6.782, -12.2], [-8.024, -2.018, -12.042], [-8.024, -6.728, -11.935], [-4.009, -9.331, -11.89], [-8.019, -8.492, -10.29], [-4.014, -7.556, -10.246], [-6.388, -5.894, -10.17], [-9.658, -5.899, -10.166], [-5.66, -10.153, -10.145], [-10.387, -10.154, -10.14], [-1.59, -2.003, -10.107], [-6.425, -2.001, -10.108], [-1.947, -3.997, -8.596], [-6.076, -3.996, -8.596], [-6.072, -0.02, -8.587], [-1.946, -0.019, -8.589], [-10.035, -8.029, -8.469], [-6.024, -8.026, -8.47], [-4.012, -3.993, -7.222], [-8.024, -12.065, -7.213], [-8.025, -4.0, -7.116], [-4.01, -12.058, -7.111], [-8.028, -8.024, -6.945], [-4.015, -8.031, -6.944], [-8.028, -5.982, -5.651], [-8.027, -2.009, -5.668], [-4.014, -5.957, -5.688], [-4.012, -2.01, -5.729], [-8.028, -10.097, -5.688], [-4.014, -10.073, -5.65], [-6.021, -10.034, -4.257], [-6.021, -6.021, -4.257], [-10.034, -10.034, -4.257], [-2.007, -6.021, -4.257], [-2.007, -2.007, -4.257], [-6.021, -2.007, -4.257], [-6.021, -8.028, -2.838], [-6.021, -4.014, -2.838], [-10.034, -8.028, -2.838], [-2.007, -4.014, -2.838], [-2.007, 0.0, -2.838], [-6.021, 0.0, -2.838], [-4.014, -12.041, -1.419], [-4.014, -8.028, -1.419], [-8.028, -12.041, -1.419], [-8.028, -8.028, -1.419], [-8.028, -4.014, -1.419], [-4.014, -4.014, -1.419], [-4.014, -10.034, 0.0], [-4.014, -6.021, 0.0], [-8.028, -10.034, 0.0], [-8.028, -6.021, 0.0], [-8.028, -2.007, 0.0], [-4.014, -2.007, 0.0], [-6.021, -2.007, 1.419], [-10.034, -10.034, 1.419], [-2.007, -2.007, 1.419], [-6.021, -10.034, 1.419], [-6.021, -6.021, 1.419], [-2.007, -6.021, 1.419], [-10.034, -12.041, 2.838], [-10.034, -8.028, 2.838], [-6.021, -12.041, 2.838], [-6.021, -8.028, 2.838], [-6.021, -4.014, 2.838], [-2.007, -4.014, 2.838], [-4.014, -4.014, 4.257], [-8.028, -12.041, 4.257], [-8.028, -4.014, 4.257], [-4.014, -12.041, 4.257], [-4.014, -8.028, 4.257], [-8.028, -8.028, 4.257], [-4.013, -2.013, 5.684], [-8.026, -10.033, 5.662], [-8.026, -2.01, 5.675], [-4.012, -10.032, 5.674], [-4.011, -6.031, 5.694], [-8.024, -6.026, 5.67], [-6.025, -10.027, 7.082], [-10.026, -10.027, 7.083], [-2.0, -2.03, 7.099], [-6.026, -2.029, 7.101], [-10.016, -6.051, 7.106], [-6.032, -6.048, 7.108], [-6.033, -12.038, 8.484], [-10.025, -12.037, 8.486], [-1.969, -4.044, 8.518], [-6.047, -4.041, 8.523], [-6.066, -8.055, 8.542], [-9.973, -8.055, 8.543], [-4.005, -8.01, 9.854], [-4.005, -3.999, 9.868], [-0.003, 0.009, 9.862], [-8.029, -11.955, 9.91], [-8.024, -4.096, 10.002], [-8.018, -8.121, 10.082], [-4.003, -1.976, 11.268], [-8.038, -1.978, 11.284], [-3.996, -6.018, 11.358], [-4.01, -9.996, 11.378], [-8.01, -6.084, 11.465], [-8.023, -10.158, 11.529], [-1.718, -1.592, 12.999], [-6.355, -1.596, 13.011], [-10.104, -10.528, 12.985], [-5.942, -10.525, 12.992], [-9.991, -5.982, 13.003], [-6.026, -5.95, 13.01], [-4.032, -8.049, 13.157], [-4.045, -3.25, 13.272], [-1.391, -0.012, 14.891], [-6.677, -0.008, 14.879], [-5.42, -7.257, 15.024], [-2.648, -7.259, 15.016], [-4.038, -9.685, 15.05], [-4.043, -4.883, 15.03], [-8.054, -2.438, 15.051], [-9.374, -4.807, 15.07], [-5.408, -2.419, 15.114], [-2.665, -2.424, 15.102], [-6.736, -4.81, 15.08], [-4.036, 0.003, 15.125], [-6.742, -9.62, 15.126], [-8.052, -7.266, 15.126], [-9.361, -9.621, 15.128], [-8.053, -0.828, 17.222], [-2.709, -5.667, 17.261], [-5.379, -0.837, 17.28], [-2.702, -0.846, 17.268], [-5.373, -5.661, 17.265], [-4.042, -8.084, 17.287], [-5.374, -10.488, 17.276], [-10.737, -10.486, 17.283], [-8.055, -5.644, 17.274], [-4.041, -3.283, 17.301], [-8.057, -10.5, 17.308], [-6.706, -8.055, 17.318], [-9.394, -8.049, 17.32], [-6.721, -3.244, 17.32], [-1.361, -3.242, 17.316], [-4.043, -11.319, 19.48], [-6.718, -11.318, 19.507], [-1.363, -1.66, 19.495], [-9.397, -11.316, 19.529], [-4.039, -1.679, 19.487], [-2.699, -4.083, 19.49], [-6.723, -1.661, 19.496], [-5.386, -4.079, 19.504], [-4.041, -6.498, 19.476], [-8.059, -4.084, 19.509], [-6.727, -6.493, 19.502], [-5.385, -8.908, 19.497], [-9.391, -6.48, 19.501], [-8.057, -8.918, 19.508], [-10.727, -8.901, 19.487], [-1.372, -0.097, 21.733], [-4.044, -0.09, 21.737], [-2.71, -2.504, 21.716], [-6.735, -0.092, 21.737], [-5.39, -2.492, 21.722], [-4.041, -4.911, 21.686], [-8.067, -2.498, 21.74], [-6.727, -4.905, 21.691], [-5.385, -7.312, 21.702], [-9.402, -4.912, 21.713], [-8.063, -7.316, 21.715], [-6.723, -9.73, 21.702], [-2.719, -7.332, 21.705], [-9.405, -9.726, 21.716], [-4.048, -9.734, 21.712]]}}, {"contact_face": "(110)", "contact_strains_percent": [4.4, -1.6], "area_angstrom2": 64.4, "formula": "Al37As32Ir59", "electron_barrier_eV": 1.06, "hole_barrier_eV": 0.93, "interface_energy_J_per_m2": 0.72, "rough_electron_barriers_at_the_semiconductors_upper_and_lower_faces_from_the_field_in_its_middle_eV": [0.92, 1.21], "depth_of_the_deepest_atom_whose_bonding_differs_from_the_bulks_angstrom": 4.2, "k_mesh": [6, 2, 1], "largest_force_eV_per_angstrom": 0.109, "relaxation_settled": true, "thickest_mixed_layer_angstrom": 1.6, "contact_atoms": 59, "contact_atoms_over_3.6_angstrom_from_the_semiconductors": 31, "structure_from_the_learned_potential": {"lattice_angstrom": [[4.014, 4.014, 0.0], [-8.028, 8.028, 0.0], [2.577, 0.222, 36.89]], "species": ["Ir", "Ir", "Ir", "Ir", "Ir", "Ir", "Ir", "Ir", "Ir", "Ir", "Ir", "Ir", "Al", "Al", "Ir", "Ir", "Ir", "Ir", "Al", "Al", "Ir", "Ir", "As", "As", "As", "As", "Al", "Al", "Al", "Al", "As", "As", "As", "As", "Al", "Al", "Al", "Al", "As", "As", "As", "As", "Al", "Al", "Al", "Al", "As", "As", "As", "As", "Al", "Al", "Al", "Al", "As", "As", "As", "As", "Al", "Al", "Al", "Al", "As", "As", "As", "As", "Al", "Al", "Al", "Al", "As", "As", "As", "As", "Al", "Al", "Al", "Al", "As", "As", "As", "As", "Ir", "Ir", "Al", "Al", "Ir", "Ir", "Al", "Ir", "Al", "Al", "Ir", "Ir", "Ir", "Ir", "Ir", "Ir", "Ir", "Ir", "Ir", "Ir", "Ir", "Ir", "Ir", "Ir", "Ir", "Ir", "Ir", "Ir", "Ir", "Ir", "Ir", "Ir", "Ir", "Ir", "Ir", "Ir", "Ir", "Ir", "Ir", "Ir", "Ir", "Ir", "Ir", "Ir", "Ir", "Ir"], "cartesian_positions_angstrom": [[-0.551, 1.967, -13.612], [-3.867, 9.252, -13.61], [-5.904, 7.254, -13.6], [-1.217, 6.623, -13.568], [1.468, 3.953, -13.568], [-3.165, 4.605, -13.536], [-4.213, 11.639, -12.311], [-6.23, 9.593, -12.274], [-1.489, 8.963, -12.282], [-3.609, 6.943, -12.236], [-0.798, 4.292, -12.181], [1.178, 6.318, -12.148], [-4.004, 9.496, -10.935], [-0.541, 1.801, -10.932], [-6.002, 7.215, -10.922], [1.571, 3.856, -10.882], [-1.267, 6.69, -10.835], [-3.148, 4.676, -10.787], [0.742, 5.844, -9.716], [-1.476, 9.052, -9.714], [1.462, 1.472, -9.519], [-3.606, 7.488, -9.54], [-2.173, 3.748, -8.602], [1.816, 3.638, -8.449], [-5.876, 7.363, -8.474], [-1.626, 6.839, -8.332], [0.002, 0.506, -7.591], [-3.838, 8.143, -7.113], [-0.183, 4.056, -7.069], [-3.955, 4.068, -6.97], [-0.049, 2.043, -5.674], [0.009, 6.031, -5.601], [-3.999, 6.116, -5.647], [-3.988, 10.213, -5.807], [-2.007, 10.034, -4.257], [2.007, 2.007, -4.257], [-2.007, 2.007, -4.257], [-2.007, 6.021, -4.257], [-6.021, 8.028, -2.838], [2.007, 4.014, -2.838], [-2.007, 4.014, -2.838], [-2.007, 8.028, -2.838], [0.0, 8.028, -1.419], [-4.014, 8.028, -1.419], [0.0, 0.0, -1.419], [0.0, 4.014, -1.419], [-4.014, 6.021, 0.0], [-4.014, 10.034, 0.0], [0.0, 2.007, 0.0], [0.0, 6.021, 0.0], [-2.007, 2.007, 1.419], [-2.007, 6.021, 1.419], [-2.007, 10.034, 1.419], [2.007, 2.007, 1.419], [-2.007, 4.014, 2.838], [-2.007, 8.028, 2.838], [-6.021, 8.028, 2.838], [2.007, 4.014, 2.838], [0.0, 0.0, 4.257], [0.0, 4.014, 4.257], [-4.014, 4.014, 4.257], [-4.014, 8.028, 4.257], [0.026, 1.985, 5.71], [0.025, 6.019, 5.661], [-4.032, 6.031, 5.665], [-4.046, 10.044, 5.705], [-1.999, 6.024, 7.023], [-6.039, 6.059, 7.081], [2.018, 5.976, 7.1], [2.007, 2.016, 7.194], [-1.981, 4.021, 8.417], [-1.971, 8.032, 8.429], [-5.981, 7.996, 8.618], [1.914, 4.035, 8.647], [0.038, 7.959, 9.82], [-3.85, 7.862, 9.957], [-0.018, 0.087, 9.982], [-0.204, 4.15, 10.115], [-4.42, 10.005, 11.238], [-3.312, 5.727, 11.374], [0.122, 6.22, 11.594], [-1.273, 2.303, 11.656], [-3.399, 8.039, 12.391], [-0.223, 0.189, 12.422], [-5.439, 5.468, 12.61], [1.653, 1.763, 12.621], [-0.955, 7.131, 13.748], [-0.33, 2.572, 13.86], [-2.862, 5.134, 13.894], [-5.708, 7.716, 13.858], [1.66, 4.444, 13.934], [-3.693, 10.002, 13.965], [-3.314, 7.463, 15.109], [2.031, 2.145, 15.164], [-2.685, 2.801, 15.168], [-0.625, 4.83, 15.188], [-5.272, 5.426, 15.186], [0.053, 0.225, 15.201], [-0.983, 7.164, 16.494], [-5.628, 7.805, 16.495], [-0.316, 2.518, 16.546], [-3.645, 9.869, 16.532], [1.72, 4.477, 16.573], [-2.977, 5.168, 16.561], [0.03, 0.143, 17.883], [-5.313, 5.506, 17.902], [-2.645, 2.824, 17.866], [2.059, 2.156, 17.894], [-3.324, 7.512, 17.854], [-0.639, 4.822, 17.886], [-3.642, 9.846, 19.246], [-0.978, 7.168, 19.218], [1.717, 4.492, 19.279], [-5.65, 7.837, 19.233], [-2.961, 5.171, 19.26], [-0.306, 2.477, 19.264], [-3.299, 7.512, 20.574], [-0.626, 4.837, 20.59], [2.037, 2.143, 20.575], [-5.317, 5.492, 20.572], [-2.646, 2.819, 20.57], [0.048, 0.156, 20.586], [-2.976, 5.139, 21.919], [-0.304, 2.505, 21.961], [-5.657, 7.844, 21.932], [-0.953, 7.171, 21.944], [1.697, 4.501, 21.955], [-3.642, 9.856, 21.929]]}, "structure_relaxed_in_r2scan": {"lattice_angstrom": [[4.014, 4.014, 0.0], [-8.028, 8.028, 0.0], [2.568, 0.219, 36.846]], "species": ["Ir", "Ir", "Ir", "Ir", "Ir", "Ir", "Ir", "Ir", "Ir", "Ir", "Ir", "Ir", "Al", "Al", "Ir", "Ir", "Ir", "Ir", "Al", "Al", "Ir", "Ir", "As", "As", "As", "As", "Al", "Al", "Al", "Al", "As", "As", "As", "As", "Al", "Al", "Al", "Al", "As", "As", "As", "As", "Al", "Al", "Al", "Al", "As", "As", "As", "As", "Al", "Al", "Al", "Al", "As", "As", "As", "As", "Al", "Al", "Al", "Al", "As", "As", "As", "As", "Al", "Al", "Al", "Al", "As", "As", "As", "As", "Al", "Al", "Al", "Al", "As", "As", "As", "As", "Ir", "Ir", "Al", "Al", "Ir", "Ir", "Al", "Ir", "Al", "Al", "Ir", "Ir", "Ir", "Ir", "Ir", "Ir", "Ir", "Ir", "Ir", "Ir", "Ir", "Ir", "Ir", "Ir", "Ir", "Ir", "Ir", "Ir", "Ir", "Ir", "Ir", "Ir", "Ir", "Ir", "Ir", "Ir", "Ir", "Ir", "Ir", "Ir", "Ir", "Ir", "Ir", "Ir", "Ir", "Ir"], "cartesian_positions_angstrom": [[-0.542, 1.966, -13.603], [-3.848, 9.262, -13.607], [-5.894, 7.271, -13.578], [-1.236, 6.609, -13.543], [1.489, 3.936, -13.526], [-3.126, 4.588, -13.529], [-4.19, 11.656, -12.3], [-6.212, 9.587, -12.221], [-1.433, 8.97, -12.288], [-3.598, 6.929, -12.235], [-0.807, 4.28, -12.179], [1.14, 6.3, -12.164], [-3.939, 9.434, -10.973], [-0.527, 1.833, -10.941], [-6.022, 7.182, -10.921], [1.579, 3.883, -10.887], [-1.282, 6.706, -10.846], [-3.124, 4.658, -10.783], [0.73, 5.865, -9.704], [-1.4, 9.018, -9.696], [1.472, 1.454, -9.487], [-3.612, 7.446, -9.527], [-2.168, 3.721, -8.58], [1.8, 3.625, -8.452], [-5.886, 7.347, -8.472], [-1.625, 6.797, -8.323], [-0.013, 0.454, -7.547], [-3.835, 8.13, -7.123], [-0.185, 4.061, -7.072], [-3.961, 4.069, -6.992], [-0.044, 2.046, -5.673], [0.005, 6.036, -5.599], [-4.002, 6.119, -5.653], [-3.989, 10.216, -5.821], [-2.007, 10.034, -4.257], [2.007, 2.007, -4.257], [-2.007, 2.007, -4.257], [-2.007, 6.021, -4.257], [-6.021, 8.028, -2.838], [2.007, 4.014, -2.838], [-2.007, 4.014, -2.838], [-2.007, 8.028, -2.838], [0.0, 8.028, -1.419], [-4.014, 8.028, -1.419], [0.0, 0.0, -1.419], [0.0, 4.014, -1.419], [-4.014, 6.021, 0.0], [-4.014, 10.034, 0.0], [0.0, 2.007, 0.0], [0.0, 6.021, 0.0], [-2.007, 2.007, 1.419], [-2.007, 6.021, 1.419], [-2.007, 10.034, 1.419], [2.007, 2.007, 1.419], [-2.007, 4.014, 2.838], [-2.007, 8.028, 2.838], [-6.021, 8.028, 2.838], [2.007, 4.014, 2.838], [0.0, 0.0, 4.257], [0.0, 4.014, 4.257], [-4.014, 4.014, 4.257], [-4.014, 8.028, 4.257], [0.021, 1.984, 5.709], [0.021, 6.018, 5.658], [-4.041, 6.032, 5.664], [-4.048, 10.046, 5.703], [-2.006, 6.031, 7.022], [-6.046, 6.064, 7.093], [2.008, 5.978, 7.106], [2.004, 2.009, 7.193], [-2.001, 4.03, 8.413], [-1.984, 8.034, 8.434], [-5.98, 8.002, 8.635], [1.893, 4.026, 8.652], [0.019, 7.975, 9.828], [-3.849, 7.829, 9.969], [-0.031, 0.064, 9.971], [-0.223, 4.162, 10.11], [-4.414, 10.017, 11.205], [-3.272, 5.723, 11.364], [0.139, 6.218, 11.579], [-1.275, 2.317, 11.638], [-3.393, 8.084, 12.384], [-0.208, 0.21, 12.421], [-5.411, 5.481, 12.608], [1.683, 1.776, 12.631], [-0.948, 7.145, 13.759], [-0.356, 2.538, 13.874], [-2.841, 5.142, 13.874], [-5.718, 7.721, 13.865], [1.665, 4.438, 13.968], [-3.68, 10.001, 13.952], [-3.316, 7.451, 15.09], [2.02, 2.103, 15.165], [-2.664, 2.83, 15.188], [-0.605, 4.852, 15.187], [-5.259, 5.443, 15.181], [0.056, 0.232, 15.207], [-0.982, 7.155, 16.455], [-5.634, 7.776, 16.488], [-0.32, 2.549, 16.52], [-3.654, 9.849, 16.52], [1.725, 4.473, 16.554], [-2.959, 5.168, 16.555], [0.033, 0.145, 17.876], [-5.3, 5.494, 17.899], [-2.643, 2.827, 17.88], [2.053, 2.156, 17.894], [-3.322, 7.506, 17.864], [-0.631, 4.832, 17.89], [-3.642, 9.859, 19.246], [-0.992, 7.156, 19.213], [1.728, 4.488, 19.282], [-5.64, 7.833, 19.221], [-2.956, 5.162, 19.268], [-0.315, 2.48, 19.269], [-3.302, 7.519, 20.553], [-0.614, 4.839, 20.577], [2.033, 2.131, 20.551], [-5.316, 5.487, 20.538], [-2.664, 2.809, 20.552], [0.063, 0.162, 20.558], [-2.978, 5.136, 21.892], [-0.307, 2.487, 21.93], [-5.65, 7.843, 21.914], [-0.966, 7.172, 21.917], [1.718, 4.495, 21.922], [-3.622, 9.869, 21.921]]}}], "notes_on_the_results": {"notes": ["in 3 of its 4 cells the two crystals have mixed, so the interface isn't abrupt: the barrier there is that of the mixed layer found, and not of the contact's own crystal and face, and the interface energy includes the heat of that reaction, as far as this thin cell and short search let it go", "the search could add or remove atoms at the chemical potentials given, as if from a reservoir, and the interface energy includes what that gained; had the two crystals been their only source, with pure elements left over, the same cells would give 1.08 J/m², or less if those elements reacted in turn"]}, "run_times": ["structure search with the learned potential PET-MAD, 7 runs (124 to 196 atoms): 438 to 1,033 s each on 16 vCPUs (AMD EPYC, Intel Xeon).", "r²SCAN relaxation in our DFT code, 4 runs (128 to 196 atoms): 105 to 924 s each on 16 vCPUs (AMD EPYC, Intel Xeon).", "r²SCAN single point in our DFT code (131 atoms): 564 s on 16 vCPUs (AMD EPYC).", "r²SCAN single point in our DFT code, 2 runs (128 to 129 atoms): 210 to 232 s each on 16 vCPUs (AMD EPYC).", "r²SCAN single point in our DFT code (196 atoms): 130 s on 60 vCPUs (Intel Xeon)."]}